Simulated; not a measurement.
{"formula": "HfNbGe", "space_group": "Pnma", "property": "optical response and colour of a metal", "method": {"name": "r²SCAN", "program": "dft", "known_error": "In our tests on 21 metals, its reflectance near 633 nm missed the measured one by 4 percentage points in the median, but by 19 to 28 in copper, TiN and AuAl₂, and in an earlier test by 38 in VN."}, "notes": ["The spectrum is that of independent particles, without local fields or spin–orbit coupling. The free electrons' damping isn't calculated, but taken as 0.1 eV. The transitions between bands are smeared by 0.1 eV, and their lifetimes, which would smooth peaks and dips, are left out.", "A reflectance is a flat surface's at normal incidence, and the colour is that of its mirror reflection in daylight. They and ε are means over polarisations. The film is free-standing and has that mean ε, and the sunlight is AM1.5G. The sphere is far smaller than the wavelength, and a value for a range is a mean over photon energy.", "The lowest plasmon is taken as the first energy at which ε₁ rises through zero with an ε₂ under 2, or under 5 if that zero is sharp. The strongest peak of energy loss can lie far higher. Over 8 eV ε₁ often grazes zero, so the plasmon can be many eV wide, and another zero could have counted. Its energy hasn't been tested against measurement."], "values": {"unscreened_plasma_energy_of_free_electrons_eV": 3.15, "least_unscreened_plasma_energy_over_polarisations_eV": 2.62, "polarisation_of_plasmon_and_onset": "along b", "lowest_plasmon_eV": 19.27, "interband_onset_eV": null, "reflectance_percent": {"450 nm": 47, "550 nm": 51, "633 nm": 52, "650 nm": 53}, "permittivity_at_633_nm": {"ε1": 3.3, "ε2": 21}, "interband_ε2": {"0.5 eV": 48, "0.75 eV": 47, "1 eV": 32, "1.25 eV": 30, "1.5 eV": 25, "2 eV": 20, "3 eV": 14, "5 eV": 11}, "colour_CIELAB": {"L*": 76, "a*": 0, "b*": 3, "C*": 3}, "sunlight_absorbed_by_an_opaque_piece_percent": 46, "daylight_through_a_10_nm_film_percent": 23, "width_of_hyperbolic_range_eV": 0.0, "absorption_of_a_small_sphere_in_water_um2_per_um3": {"400 to 700 nm": 13, "700 to 1350 nm": 4.7}, "mean_interband_ε2_from_800_to_2500_nm": 37}, "structure": {"cell": {"a": 7.025, "b": 3.635, "c": 8.554}, "sites": [["Hf", "4c", 0.0491, 0.25, 0.1641], ["Nb", "4c", 0.1299, 0.25, 0.5579], ["Ge", "4c", 0.2483, 0.25, 0.8576]], "relaxed_in": "r²SCAN", "starting_structure": "a guess, made by putting other elements into another crystal's structure, and relaxing or resizing it with learned potentials"}, "ground_state": {"method": "r²SCAN", "program": "dft", "energy_above_hull_meV_per_atom": 0, "magnetic_order": "none"}, "notes_on_the_results": {"notes": ["The free electrons' plasma energy is 3.15 eV (2.6 along a, 3.9 along b and 2.8 along c). The plasmon is given for light polarised along b, where the crystal conducts best. That polarisation's ε₁ first rises through zero at 0.89 eV, but with an ε₂ of 27 that is too damped to count as a plasmon. The lowest zero that is sharp, or has little loss, is the plasmon at 19.27 eV.", "Up to 8 eV, the mean ε₂ of the transitions between bands has a local peak of 55 at 0.6 eV. For light polarised along b, the ε₂ of the transitions between bands is already over 1 at 0.3 eV, the lowest energy that is looked at, so no onset is given. A clear window, in which it stays under 1 just above the plasmon, is looked for only where the plasmon lies under 5 eV.", "The absorption of a small sphere of it in water has no strong, clear peak between 0.5 and 5 eV, but rises to 48 μm² per μm³ by 5 eV. The sphere's plasmon needs ε₁ near −3.5 and a small ε₂.", "From 5.26 eV to 7.25 eV, ε₁ is negative for one polarisation and positive for another, and that is the widest of several such stretches. But to count as hyperbolic it has to be larger in size than ε₂ in both, and no such range is 0.05 eV wide. Within that stretch it comes nearest at 5.88 eV, where ε is −0.79 + 8.2i along a, −1.6 + 8.6i along b and 1.9 + 8.2i along c."]}, "run_times": {"this_property": ["r²SCAN single point with independent-particle optics (12 atoms, 280 k-points, 140-point k-mesh for the optics, 212 bands, k·p interpolation between the k-points): 2.5 min on 4 vCPUs (AMD EPYC)."]}}